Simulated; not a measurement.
{"formula": "Pb2UO2(PO4)2", "space_group": "P-1", "property": "relaxed structure and formation energy", "method": {"name": "r²SCAN", "program": "dft", "known_error": "On compounds of Pa to Cm in our tests, with or without rVV10, it missed over 50 measured formation enthalpies by 0.07 to 0.08 eV per atom and 147 volumes by 2.2% on average."}, "notes": ["The values with spin–orbit coupling rest on a further run, with no atom moved. All the others leave it out. With Pa to Cm we haven't tested the coupling's effect on the formation energy against measurement, and it can differ much between functionals and between programs.", "The hull is built from a list of measured and predicted phases of these elements, in the same method. Most of those were relaxed by a learned potential and then loosely by DFT, which in a few left the potential's cell as it was.", "In our tests the cohesive energies of Th to Cm missed by up to 1 eV per atom.", "Without spin–orbit coupling, which lowers free atoms of Tl, Pb, Bi and Po, the cohesive energy is too high.", "A label such as Pb1 counts that element's sites, in the structure's order.", "Our list of phases has no other structure of this formula, so none was compared.", "Uranium has no stable isotope, so this crystal is radioactive.", "Where empty 5f levels set the gap, that in r²SCAN can be far narrower than a hybrid functional's, and we haven't tested it against measurement.", "With spin–orbit coupling a gap in r²SCAN is usually too narrow, so it needn't be nearer the real one than the gap without."], "values": {"formation_energy_eV_per_atom": -2.485, "energy_above_hull_meV_per_atom": 0, "cohesive_energy_eV_per_atom": 5.57, "band_gap_eV": 2.12, "gap_is_direct": true, "least_direct_gap_eV": 2.12, "density_g_per_cm3": 6.23, "volume_Å3_per_atom": 15.53, "magnetic_order": "none", "formation_energy_with_spin_orbit_eV_per_atom": -2.445, "band_gap_with_spin_orbit_eV": 2.0, "least_direct_gap_with_spin_orbit_eV": 2.0, "dimensions_of_bonding": 3, "is_polar": false, "nearest_neighbours_Å": {"P–O": 1.52, "U–O": 1.79, "Pb–O": 2.3}, "neighbours": {"Pb1": "5 O at 2.30 to 2.89 Å [2 more O at 3.18 to 3.26 Å]", "Pb2": "7 O (4 at 2.35 to 2.55 and 3 at 2.87 to 2.96 Å) [2 more O at 3.13 to 3.18 Å]", "U": "7 O (2 at 1.79 to 1.80 and 5 at 2.29 to 2.56 Å, the nearest two 177° apart)", "P1 and P2": "4 O at 1.52 to 1.56 Å", "O1": "1 P at 1.53 Å and 1 U at 2.31 Å", "O2, O3 and O4": "1 P at 1.52 to 1.54 Å and 2 Pb at 2.34 to 2.55 Å", "O5": "1 P at 1.56 Å, 1 U at 2.44 Å and 2 Pb at 2.70 and 2.91 Å", "O6": "1 P at 1.56 Å and 2 U at 2.36 and 2.56 Å", "O7": "1 P at 1.54 Å and 2 Pb at 2.30 and 2.96 Å", "O8": "1 U at 1.79 Å", "O9": "1 P at 1.55 Å, 1 U at 2.29 Å and 1 Pb at 2.87 Å", "O10": "1 U at 1.80 Å and 1 Pb at 2.89 Å"}, "shortest_distances_of_other_pairs_Å": {"Pb–Pb": 3.99}, "lowest_mixture_of_other_formulas": [{"formula": "Pb2U3O8(PO4)2", "space_group": "P2_1/m", "share_of_atoms": 0.511, "formation_energy_eV_per_atom": -2.733, "structure_is_from": "the Materials Project"}, {"formula": "Pb2P2O7", "space_group": "P-1", "share_of_atoms": 0.489, "formation_energy_eV_per_atom": -2.141, "structure_is_from": "the Materials Project"}], "energy_above_that_mixture_meV_per_atom": -41}, "measured": ["Measured at an unlisted temperature: a = 6.672 Å, b = 6.843 Å, c = 10.410 Å, α = 86.26°, β = 78.58° and γ = 81.65° (Locock et al., American Mineralogist, 2005; COD 9003628). The relaxed volume is 1.1% larger. In the measured cell, the relaxed fractional coordinates put every atom within 0.08 Å of its measured place.", "Measured: density 6.23 g/cm³ (parsonsite).", "Measured: density 6.29 g/cm³ (anhydrous parsonite).", "Measured: density 6.29 g/cm³ (anhydrous form of parsonsite).", "Measured: volume 15.32 Å³/atom (diffraction).", "Measured: volume 15.35 Å³/atom (diffraction)."], "structure": {"cell": {"a": 6.682, "b": 6.873, "c": 10.485, "alpha": 86.09, "beta": 78.15, "gamma": 81.61}, "sites": [["Pb", "2i", 0.233, 0.45, 0.2274], ["Pb", "2i", 0.2259, 0.7993, 0.548], ["U", "2i", 0.3856, 0.1164, 0.8395], ["P", "2i", 0.1329, 0.9663, 0.1823], ["P", "2i", 0.2208, 0.3165, 0.5501], ["O", "2i", 0.0345, 0.1399, 0.851], ["O", "2i", 0.0436, 0.1601, 0.2475], ["O", "2i", 0.0923, 0.1637, 0.5205], ["O", "2i", 0.0876, 0.4829, 0.6329], ["O", "2i", 0.2651, 0.8273, 0.2659], ["O", "2i", 0.2993, 0.0046, 0.0587], ["O", "2i", 0.3371, 0.413, 0.425], ["O", "2i", 0.3569, 0.3631, 0.8921], ["O", "2i", 0.3811, 0.2048, 0.6258], ["O", "2i", 0.4272, 0.8662, 0.7881]], "relaxed_in": "r²SCAN", "before_relaxation": {"source": "a measured one from the Crystallography Open Database", "space_group": "P-1", "cell": {"a": 6.672, "b": 6.843, "c": 10.41, "alpha": 86.26, "beta": 78.58, "gamma": 81.65}, "sites": [["Pb", "2i", 0.2226, 0.4543, 0.2265], ["Pb", "2i", 0.2297, 0.801, 0.545], ["U", "2i", 0.386, 0.1163, 0.8401], ["P", "2i", 0.1329, 0.9652, 0.1822], ["P", "2i", 0.2222, 0.3156, 0.549], ["O", "2i", 0.0307, 0.1434, 0.8524], ["O", "2i", 0.0399, 0.1598, 0.2453], ["O", "2i", 0.0929, 0.1648, 0.5192], ["O", "2i", 0.0939, 0.4827, 0.6338], ["O", "2i", 0.2665, 0.8305, 0.2687], ["O", "2i", 0.3003, 0.0007, 0.0597], ["O", "2i", 0.3356, 0.4147, 0.4231], ["O", "2i", 0.3579, 0.3608, 0.8934], ["O", "2i", 0.3842, 0.2018, 0.6219], ["O", "2i", 0.4235, 0.8673, 0.7895]]}}, "notes_on_the_results": {"notes": ["DFT reaches this structure both by itself and after a learned potential has taken the relaxation's first steps. No distortion of lower symmetry was looked for, except any that an order of spins or orbitals brings, so the crystal may be unstable against one.", "Through its 5 O, Pb1 shares edges with 2 Pb, and corners with 2 U and 4 P. Through its 7 O, Pb2 shares edges with 3 Pb, 1 U and 1 P, and corners with 5 P. Through its 7 O, U shares edges with 1 Pb, 1 U and 1 P, and corners with 2 Pb and 3 P. Through its 4 O, P1 shares an edge with 1 U, and corners with 4 Pb and 2 U. Through its 4 O, P2 shares an edge with 1 Pb, and corners with 5 Pb and 1 U.", "The formation energy is relative to fcc Pb, α-U, black P (measured enthalpies usually start from red P or else from white P, which lies higher) and O₂ molecules.", "The relaxed crystal is itself among the listed phases, one from the Materials Project, and the Materials Project or the COD lists a sample in its space group.", "No moments survive from a start with parallel spins.", "The band gap is direct, at the zone-boundary point k = (0, 0.5, 0). The conduction bands are as low at the zone-boundary point k = (0.5, 0, 0.5), to within 0.01 eV. Here k is in the reciprocal axes of the conventional cell."]}, "run_times": {"relaxation_and_ground_state": ["The learned potential PET-OMat, first guess at the structure, which DFT may not use (30 atoms): 14 s on 4 vCPUs (AMD EPYC).", "r²SCAN single point, 3 runs (30 atoms): from 27 s (90 k-points) to 34 s (24 k-points, spin-polarised) on 16 vCPUs (AMD EPYC), summing to 94 s.", "r²SCAN single point (30 atoms, 18 k-points): 28 s on 4 vCPUs (AMD EPYC).", "r²SCAN relaxation, 2 runs (30 atoms): 51 s (18 k-points, 7 steps) and 1.8 min (24 k-points, 11 steps) on 16 vCPUs (AMD EPYC).", "r²SCAN single point with band energies, 2 runs (30 atoms, 24 k-points): 18 s (bands at 29 k-points) and 33 s (bands at 108 k-points) on 16 vCPUs (AMD EPYC).", "r²SCAN+SOC single point with band energies, 2 runs (30 atoms, 18 k-points): 2.4 min (bands at 14 k-points) and 1.9 h (with a search for the band edges over many further k-points) on 16 vCPUs.", "Together these used 32 vCPU-hours."]}}